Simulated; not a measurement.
{"formula": "CdSO4", "space_group": "Pmn2_1", "property": "electric field gradients and quadrupole couplings", "method": {"name": "r²SCAN", "program": "dft", "known_error": "In our tests on 74 crystals, 83 quadrupole couplings of various elements lay typically 10% from the measured ones, and within 25% four times in five, though small ones can be far off."}, "notes": ["The gradients are for atoms at rest. Vzz is the tensor's principal value of largest size. A coupling is the size of eQVzz/h, for the isotope's tabulated quadrupole moment Q (Stone, IAEA, INDC(NDS)-0833, 2021). A site's number counts its element's sites in the structure's order.", "The remaining notes are on the crystal's structure and ground state.", "The gap in r²SCAN is typically 20 to 30% too narrow, by our tests."], "structure": {"cell": {"a": 6.578, "b": 4.712, "c": 4.741}, "sites": [["Cd", "2a", 0, 0.1389, 0], ["S", "2a", 0, 0.666, 0.478], ["O", "2a", 0, 0.3593, 0.4181], ["O", "2a", 0, 0.7005, 0.7879], ["O", "4b", 0.1796, 0.8066, 0.3478]], "relaxed_in": "r²SCAN", "starting_structure": "a measured one from the Crystallography Open Database"}, "values": {"sites": {"Cd": {"Vzz_1e21_V_per_m2": 9.29, "asymmetry": 0.23}, "S": {"Vzz_1e21_V_per_m2": -1.11, "asymmetry": 0.35, "isotope": "33S", "quadrupole_coupling_size_MHz": 1.86, "highest_NQR_line_MHz": 0.947}, "O1": {"Vzz_1e21_V_per_m2": 13.5, "asymmetry": 0.34, "Vzz_axis": "towards a neighbouring S", "isotope": "17O", "quadrupole_coupling_size_MHz": 8.35, "highest_NQR_line_MHz": 2.45}, "O2": {"Vzz_1e21_V_per_m2": 13.3, "asymmetry": 0.34, "Vzz_axis": "towards a neighbouring S", "isotope": "17O", "quadrupole_coupling_size_MHz": 8.21, "highest_NQR_line_MHz": 2.41}, "O3": {"Vzz_1e21_V_per_m2": 14.0, "asymmetry": 0.35, "Vzz_axis": "towards a neighbouring S", "isotope": "17O", "quadrupole_coupling_size_MHz": 8.64, "highest_NQR_line_MHz": 2.53}}}, "ground_state": {"method": "r²SCAN", "program": "dft", "energy_above_hull_meV_per_atom": 0, "magnetic_order": "none"}, "notes_on_the_results": {"notes": ["By Löwdin's projections, O1's p orbital along the axis of Vzz holds 1.47 electrons, and the two across it 1.80 each on average; O2's p orbital along the axis of Vzz holds 1.47 electrons, and the two across it 1.80 each on average; O3's p orbital along the axis of Vzz holds 1.47 electrons, and the two across it 1.81 each on average. These counts move charge from anions to cations, so they compare only between sites with like neighbours, and to about 0.03 electron. In our tests such counts followed large changes of a gradient, but not always those of about 10%."]}, "run_times": {"this_property": ["r²SCAN single point with electric field gradients (12 atoms, 240 k-points): 13 s on 4 vCPUs (AMD EPYC).", "r²SCAN single point (12 atoms, 240 k-points): 22 s on 4 vCPUs (AMD EPYC).", "Together these used 2.3 vCPU-minutes."]}}